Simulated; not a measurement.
{"step": "Mo((CH3)3CN)(NH2)* → Mo(NH2)* + (CH3)3CN*", "face": "β-Mo₂N(001)", "about": "Part of a network of reactions for the thermal atomic layer deposition of Mo2N on itself. The slab was cut from the crystal at rev-vdW-DF2's lattice (a = 4.244, c = 7.987 Å), and is 10.3 Å thick, with its lowest 67% of atoms held and Mo and N outermost. In rev-vdW-DF2 it had the lowest surface energy of 12 endings with the film's own formula, of 8 low-index faces that aren't polar, each in its smallest cell. In rev-vdW-DF2's tests of this slab with Cl, CO and an adatom, a finer k-mesh than the energies' moved an energy of adsorption by up to 0.03 eV (1.3%), a wider cell (where the site was the same) by 0.01 eV (0.4%), and more held layers by 0.01 eV (0.6%), where the percentages are of those energies' mean size. In rev-vdW-DF2 3.5% of the bulk crystal's phonon modes are imaginary, down to 125i cm⁻¹, so it may distort, though this slab didn't. By that functional's static energies this ending would take up more N wherever the film is stable, so a lone fragment here binds to a face that would probably be partly covered. Vibrations are taken on a rigid slab, so by the reduced mass the stretch of a bond to one of its N, other than H's, can be a quarter or more too low. The film is taken to be this form of the crystal, though it may grow in another, or be amorphous.", "method": "Plane-wave PAW DFT in our DFT code. rev-vdW-DF2 made the structures and vibrations, from starts that learned potentials proposed, and r²SCAN+rVV10, optB88-vdW and RPBE are single points on those structures. optB88-vdW is close kin to rev-vdW-DF2, so their agreement shows little, and RPBE has no dispersion, so it binds large fragments too weakly. A star marks what is adsorbed. Each fragment is alone in its cell on a clean face, where a film that grows is crowded and rough. Energies are electronic, with no zero-point energy unless they say so. The slab is Mo72N36, with its lowest 72 atoms held, in a cell of 1.08 nm² by 27.5 Å, with a dipole correction. Its k-mesh is 2×2 shifted for structures and 3×3 shifted for energies, which are extrapolated from a Gaussian smearing of 0.2 eV. Each energy had a search for lower electronic states. rev-vdW-DF2's also tested for a magnet, and the other methods have spin only where it found one. Wavenumbers are with the slab held still, so by the reduced mass the stretch of a bond to one of its atoms is too low, by up to about half where that atom is much the lighter. Reactants and products are each at their lowest found, and apart, from runs that aren't among those timed here. Atoms count as bonded within 1.22 times the sum of their covalent radii plus 0.1 Å, and hollows of different stacking aren't told apart.", "search": "The learned potential PET-MAD began 18 scans and 40 guesses with the bonds half made, and refined the lowest, which it also tried at 24 other places. Another learned potential climbed from 32 copies of the lowest tops. DFT tried 4 of the lowest paths, and a lower one may exist. Moves between sites and conformers are taken to be faster than the step. One calculator jumped between all these structures, which is the likely cause of any warning on its trajectory's energy.", "known_errors": ["Against 15 barriers of small molecules on Ru, Rh, Ir and NiAl, derived from measurements (three are those of functionals that match molecular beams, one of them RPBE), the mean absolute error was 0.41 eV (46% of the mean size) in rev-vdW-DF2, 0.50 (55%) in r²SCAN+rVV10, 0.35 (39%) in optB88-vdW and 0.16 (18%) in RPBE. On average rev-vdW-DF2 put the 7 from the gas 0.56 eV (77%) too low, the 5 splittings on the surface 0.29 eV (31%) too low and the 3 recombinations 0.28 eV (22%) too high. In rev-vdW-DF2, 29 differences between them of over 0.2 eV (0.87 on average) were 58% off, and 86% had the right sign. So rev-vdW-DF2 missed our pass mark (0.2 eV and 25%, with differences under 50% off and 85% right in sign). RPBE met it. Trends between faces are barely tested. No measured case had a halogen, a precursor or a large ligand, or was on Mo or a silicide.", "In all 26 whole reactions that were checked against tabulated enthalpies (of metal halides, carbonyls and RuO₄), all four methods put the way from the gaseous precursor to the film too far uphill, by a mean 1.6 to 1.9 eV a molecule (47% to 57% of the mean size). Their spread doesn't show this error, and how it's shared among the steps is unknown.", "A random 162 steps were searched again on PET-MAD alone, about three times as hard and from another seed. In rev-vdW-DF2 its top was over 0.1 eV lower (about 14% of a typical barrier) in 24, and that much higher in 11. Only 10 of the lower ones were converged saddles that lead to the products, and those were at most 0.5 eV lower.", "As a test of the program alone, VASP made r²SCAN+rVV10 single points on the same structures for 1099 steps of smaller fragments without spin. Its barriers differed from our DFT code's by a mean 0.004 eV (0.6% of their mean size), and by at most 0.03."], "outcome": "The top is a saddle that was converged on DFT's forces, with a negative curvature along its mode. DFT relaxations from its two sides gave the structures before and after it. Those could stop at 0.05 eV/Å, so either may be a shelf and no true minimum.", "top_above_the_reactants_eV": {"rev-vdW-DF2": 1.61, "r²SCAN+rVV10": 1.64, "optB88-vdW": 1.53, "RPBE": 1.71, "range": "0.18 eV, 11% of their mean size (0.11 eV without RPBE)"}, "reaction_energy_eV": {"rev-vdW-DF2": 1.04, "r²SCAN+rVV10": 1.14, "optB88-vdW": 1.05, "RPBE": 1.29, "range": "0.25 eV, 22% of their mean size (0.10 eV without RPBE)", "signs": "agree"}, "rates": {"about": "By transition-state theory, at kT/h over the highest in free energy of the top and the two sides, with no tunnelling, diffusion or count of equivalent paths. Where two fragments meet, a constant is per site, and is to be multiplied by both coverages. The adsorbate's atoms vibrate harmonically on a rigid slab, with imaginary modes and those under 50 cm⁻¹ raised to that, which understates the entropy of what is loosely bound.", "°C": [200, 300, 400], "forward": {"rev-vdW-DF2_zero_point_change_to_the_top_eV": -0.03, "rev-vdW-DF2_prefactor_over_the_top_at_300_°C_per_s": "2.8e+12", "log10_rate_constant_per_s": {"rev-vdW-DF2": [-4.4, -1.5, 0.6], "r²SCAN+rVV10": [-4.8, -1.8, 0.4], "optB88-vdW": [-3.6, -0.7, 1.2], "RPBE": [-5.5, -2.4, -0.2], "range": [1.9, 1.7, 1.4], "range_without_RPBE": [1.2, 1.1, 0.8]}}, "backward": {"rev-vdW-DF2_zero_point_change_to_the_top_eV": -0.02, "rev-vdW-DF2_prefactor_over_the_top_at_300_°C_per_s": "2.2e+12", "log10_rate_constant_per_s": {"rev-vdW-DF2": [6.5, 7.5, 8.3], "r²SCAN+rVV10": [7.2, 8.1, 8.7], "optB88-vdW": [7.5, 8.4, 9.0], "RPBE": [8.0, 8.8, 9.3], "range": [1.5, 1.3, 1.0], "range_without_RPBE": [1.0, 0.9, 0.7]}}}, "in_rev-vdW-DF2": {"apart": {"Mo((CH3)3CN)(NH2)*": "Mo to 4 Mo; N to 1 Mo (×2)", "Mo(NH2)*": "Mo to 5 Mo and 1 N; N to 1 Mo", "(CH3)3CN*": "N to 4 Mo"}, "along_the_path": {"before": {"eV_against_the_top_on_the_structures_mesh": -1.42, "parting_Mo1–N15_Å": 1.89, "bonded": "Mo to 4 Mo; N to 1 Mo (×2)"}, "top": {"eV_against_the_top_on_the_structures_mesh": 0.0, "parting_Mo1–N15_Å": 2.84, "bonded": "Mo to 4 Mo; N to 2 Mo; N to 1 Mo"}, "after": {"eV_against_the_top_on_the_structures_mesh": -0.72, "parting_Mo1–N15_Å": 4.21, "bonded": "Mo to 5 Mo; N to 4 Mo; N to 1 Mo"}}, "at_the_top": {"bonds_to_the_slab_Å": {"Mo1–Mo(s)": [2.25, 2.65, 2.92, 3.12], "N15–Mo(s)": [2.02, 2.24], "N16–Mo(s)": [2.17]}, "own_bonds_Å": {"C2–C6": 1.53, "C6–C7": 1.54, "C6–C11": 1.54, "C6–N15": 1.47, "Mo1–N16": 2.11}, "bader_charge_e": -0.9, "bader_charges_e": {"Mo1": 0.48, "C2": 0.01, "C6": 0.37, "C7": 0.0, "C11": -0.01, "N15": -1.14, "N16": -1.19}, "work_function_eV": {"clean": 4.15, "with_it": 3.35}, "d_band_centre_of_the_bonded_atoms_when_clean_eV": -0.29, "largest_move_of_a_slab_atom_Å": 0.35, "wavenumbers_cm-1": "76i 57 75 90 117 144 197 202 221 232 256 319 326 357 359 390 459 485 494 524 604 704 729 765 868 887 916 944 982 1003 1135 1177 1194 1300 1320 1349 1409 1412 1416 1431 1441 1448 1474 2803 2821 2899 2950 2955 2964 2991 2997 3009 3310 3411", "structure_Å": "Mo1 0.00 0.00 1.53; C2 2.95 -3.58 3.07; H3 3.38 -3.62 4.08; H4 3.68 -4.02 2.37; H5 2.04 -4.21 3.05; C6 2.60 -2.14 2.67; C7 1.65 -1.56 3.73; H8 1.44 -0.49 3.49; H9 2.09 -1.56 4.74; H10 0.70 -2.12 3.75; C11 3.88 -1.29 2.64; H12 4.59 -1.72 1.89; H13 4.41 -1.31 3.60; H14 3.65 -0.25 2.38; N15 1.88 -2.12 1.38; N16 -1.15 1.71 1.97; H17 -2.07 1.53 2.38; H18 -0.70 2.47 2.49; Mo(s) -1.24 -0.85 -0.14; Mo(s) 1.61 1.98 -0.27; Mo(s) -1.23 2.03 -0.17; Mo(s) 1.81 -0.87 -0.20; Mo(s) 1.71 -3.69 -0.20"}}, "doubts": ["Some of these results are doubtful; see the notes after them."], "notes_on_the_results": {"doubts": ["Mo((CH3)3CN)(NH2)* had the program's warning on its electronic state: density in vacuum."]}, "run_times": ["a search for a fragment's poses with the learned potential PET-MAD (126 atoms): 1,123 s on 16 vCPUs (AMD EPYC).", "a search for a step's saddles with the learned potential PET-MAD (126 atoms): 1,948 s on 16 vCPUs (AMD EPYC).", "rev-vdW-DF2 search for a saddle and its ends in our DFT code, with the learned potential PET-MAD choosing the steps, 2 runs (126 atoms): 1,639 to 2,269 s each on 16 vCPUs (AMD EPYC, Intel Xeon).", "rev-vdW-DF2 relaxation of a slab in our DFT code (108 atoms): 56 s on 16 vCPUs (AMD EPYC).", "rev-vdW-DF2 single point on a slab in our DFT code, with a search for lower electronic states, 3 runs (108 to 126 atoms): 31 to 1,587 s each on 16 vCPUs (AMD EPYC, Intel Xeon).", "r²SCAN+rVV10 single point on a slab in our DFT code, with a search for lower electronic states, 2 runs (108 to 126 atoms): 227 to 475 s each on 16 vCPUs (AMD EPYC, Intel Xeon).", "optB88-vdW single point on a slab in our DFT code, with a search for lower electronic states, 2 runs (108 to 126 atoms): 83 to 95 s each on 16 vCPUs (AMD EPYC, Intel Xeon).", "RPBE single point on a slab in our DFT code, with a search for lower electronic states, 2 runs (108 to 126 atoms): 85 to 122 s each on 16 vCPUs (Intel Xeon).", "searches for saddles and their ends with a learned potential, and not DFT (126 atoms): 39 s on one shared H100.", "rev-vdW-DF2 force constants of an adsorbate by finite differences in our DFT code, 3 runs (126 atoms): 803 to 2,580 s each on 16 vCPUs (Intel Xeon)."]}